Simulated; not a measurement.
{"formula": "TlNdAg2S3", "space_group": "Pnma", "property": "effective masses", "method": {"name": "r²SCAN without spin–orbit coupling or phonons, as the bare bands' conductivity masses, averaged over each edge's carriers at 300 K", "program": "Our DFT code and BoltzTraP2 26.3.1", "known_error": "We have no test with 4f electrons in the core, and in our tests against HSE06 with spin–orbit coupling, r²SCAN's mean masses were 8% off for the electrons of 12 semiconductors and 13% off for the holes of nine, which were mostly too light."}, "notes": ["A carrier's mass is the harmonic mean over directions.", "The distance to the next band is the least at one k-point, among the states within 0.1 eV of the edge.", "Spin–orbit coupling on its heavy atoms can change the masses markedly.", "Real 4f levels, which are left out, can lie within the gap, and then take the place of a band edge.", "The remaining notes are on the crystal's structure and ground state.", "Nd is calculated as trivalent, with its 4f electrons held in the core, so their moment and levels are left out. Its PAW file is pslibrary's, regenerated with an added f projector that was set by agreement with VASP.", "r²SCAN puts Cu's and Ag's filled d levels too high, so such a compound's gap is typically 0.6 to 1.1 eV too narrow, and can close.", "The ground state's values with spin–orbit coupling are our DFT code's without it, plus the changes that VASP finds in r²SCAN, since our DFT code can't add it with our PAW files that hold 4f electrons in the core."], "values": {"electron_mass_mₑ": 0.61, "electron_masses_by_direction_mₑ": {"along b": 0.26, "along c": 1.4, "along a": 2.9}, "electron_density_of_states_mass_mₑ": 0.86, "effective_density_of_conduction_states_at_300_K_per_cm3": 2e+19, "conduction_bottom_at": "Γ", "distance_to_the_next_conduction_band_eV": 0.0, "hole_mass_mₑ": 1.2, "hole_masses_by_direction_mₑ": {"along b": 0.7, "along a": 1.5, "along c": 2.4}, "hole_density_of_states_mass_mₑ": 1.8, "effective_density_of_valence_states_at_300_K_per_cm3": 6.1e+19, "valence_top_at": "Γ", "distance_to_the_next_valence_band_eV": 0.0}, "structure": {"cell": {"a": 13.887, "b": 4.188, "c": 11.47}, "sites": [["Tl", "4c", 0.2305, 0.25, 0.0443], ["Ag", "4c", 0.1733, 0.25, 0.7743], ["Ag", "4c", 0.4629, 0.25, 0.5885], ["Nd", "4c", 0.0208, 0.25, 0.3365], ["S", "4c", 0.0985, 0.25, 0.5683], ["S", "4c", 0.3551, 0.25, 0.7671], ["S", "4c", 0.4109, 0.25, 0.3733]], "relaxed_in": "r²SCAN", "starting_structure": "a measured one from the Crystallography Open Database"}, "ground_state": {"method": "r²SCAN", "program": "our DFT code", "energy_above_hull_meV_per_atom": 0, "magnetic_order_without_4f_moments": "none"}, "run_times": {"this_property": ["Our DFT code, r²SCAN single point with band energies, 6 runs (28 atoms, 20 k-points): from 15 s (bands at 24 k-points) to 82 s (bands at 320 k-points) on 16 vCPUs (AMD EPYC), summing to 5.1 min.", "BoltzTraP2, band interpolation and Boltzmann transport (28 atoms, 12 bands, 623 irreducible k-points): 9 s on 4 vCPUs (AMD EPYC).", "Together these used 82 vCPU-minutes."]}}